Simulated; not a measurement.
{"formula": "WMoO6", "space_group": "Amm2", "property": "band gap under pressure", "method": {"name": "r²SCAN, from cells of slightly less and more volume with the shape and atoms relaxed, at 0 K", "program": "dft", "known_error": "In our tests of r²SCAN on nine mostly stiff crystals without moments, the gap's dE/d ln V was on average 1.0 eV from the measured one and its dE/dP 7 meV per GPa, though a soft crystal's error per GPa can be many times that."}, "notes": ["The slopes leave out spin–orbit coupling, which can change them.", "The remaining notes are on the crystal's structure and ground state.", "The gap in r²SCAN is typically 20 to 30% too narrow, by our tests."], "values": {"gap_slope_with_pressure_meV_per_GPa": -32.8, "gap_slope_with_log_volume_eV": 4.02, "least_direct_gap_slope_with_log_volume_eV": 4.59, "hydrostatic_bulk_modulus_GPa": 123}, "structure": {"cell": {"a": 7.364, "b": 5.512, "c": 5.559}, "sites": [["W", "2a", 0, 0, 0], ["Mo", "2b", 0.5, 0, 0.1482], ["O", "4c", 0.2509, 0, 0.0694], ["O", "4d", 0, 0.2455, 0.7965], ["O", "4e", 0.5, 0.2444, 0.3425]], "relaxed_in": "r²SCAN", "starting_structure": "a calculated one from the Materials Project"}, "ground_state": {"method": "r²SCAN", "program": "dft", "energy_above_hull_meV_per_atom": 7, "band_gap_eV": 1.85, "band_gap_with_spin_orbit_eV": 1.78, "magnetic_order": "none"}, "notes_on_the_results": {"notes": ["With 2% less and more volume (steps of 0.02 in ln V), and the shape and atoms relaxed, the pressure changes by +2.70 and −2.20 GPa, which is a bulk modulus of 123 GPa. Each 1% of volume changes a by 0.12%, b by 0.42% and c by 0.46%.", "The r²SCAN gap changes by −79 meV when squeezed and by +81 meV when stretched, so dE/d ln V is 4.02 eV and dE/dP is −32.8 meV per GPa.", "The least direct gap changes by −91 meV when squeezed and by +93 meV when stretched, so its dE/d ln V is 4.59 eV and its dE/dP is −37.5 meV per GPa."]}, "run_times": {"this_property": ["r²SCAN relaxation in a fixed cell, 8 runs (8 atoms, 392 k-points): from 5 s (1 step) to 41 s (6 steps) on 16 vCPUs, summing to 2.8 min.", "r²SCAN single point with band energies, 3 runs (8 atoms, 72 k-points, bands at 59 k-points): 7 to 16 s each on 4 vCPUs, summing to 30 s.", "Together these used 47 vCPU-minutes."]}}